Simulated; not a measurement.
{"formula": "Ca2Ru2O7", "space_group": "Ima2", "property": "electronic permittivity and Born charges", "method": {"name": "HSE06 perturbation theory, with the ions held, on the structure from r²SCAN, in its magnetic order", "program": "dft", "known_error": "In our tests of HSE06 on 15 magnetic insulators, beside four in which it gave no value or didn't finish, the electronic permittivity was typically 6% from the measured one, and no crystal's mean error was much over 10%, except in two compounds of Eu, whose values were 20 and 51% too high, but no tested crystal had a moment on a 4d or 5d metal."}, "notes": ["The indices and the reflectance, at normal incidence, hold well below the gap and above the vibrations, and the polarisability is by Clausius and Mossotti's relation. A single permittivity is a mean over directions, and the single index and the reflectance follow from the mean electronic permittivity. The principal indices are listed lowest first, and the birefringence is their spread.", "Tensors have x along a and y in the plane of a and b, and a Born tensor is that of the atom at its site's listed position, with a row for each direction of the field. An element's sites are numbered in the structure's order.", "The structure's stability wasn't tested in HSE06.", "The remaining notes are on the crystal's structure and ground state.", "r²SCAN can choose the wrong magnetic order, or give one to a crystal that really has none."], "caution": "Some of these results are doubtful; see the notes after them.", "structure": {"cell": {"a": 10.087, "b": 7.385, "c": 7.158}, "sites": [["Ca", "4a", 0, 0, 0], ["Ca", "4b", 0.25, 0.2316, 0.2523], ["Ru", "4a", 0, 0, 0.5037], ["Ru", "4b", 0.25, 0.7497, 0.7536], ["O", "4b", 0.25, 0.6631, 0.5013], ["O", "8c", 0.0949, 0.229, 0.5], ["O", "8c", 0.1173, 0.57, 0.2031], ["O", "8c", 0.1186, 0.5609, 0.7931]], "relaxed_in": "r²SCAN", "starting_structure": "a guess, made by putting other elements into another crystal's structure, and relaxing or resizing it with learned potentials"}, "values": {"electronic_permittivity": 7.44, "refractive_index": 2.73, "principal_refractive_indices": [2.587, 2.778, 2.814], "birefringence": 0.228, "reflectance_below_the_gap": 0.215, "electronic_polarisability_Å3_per_formula_unit": 21.7, "electronic_permittivity_tensor": [[7.72, 0, 0], [0, 6.69, 0], [0, 0, 7.92]], "born_charges_e": [{"site": "Ca1", "mean": 2.68, "tensor": [[2.0, -0.43, 0], [0.3, 3.47, 0], [0, 0, 2.57]]}, {"site": "Ca2", "mean": 2.61, "tensor": [[2.82, 0, 0], [0, 2.63, -1.5], [0, -0.35, 2.38]]}, {"site": "Ru1", "mean": 7.4, "tensor": [[8.56, -0.35, 0], [-2.21, 6.07, 0], [0, 0, 7.56]]}, {"site": "Ru2", "mean": 8.82, "tensor": [[8.57, 0, 0], [0, 7.95, -0.59], [0, -1.35, 9.93]]}, {"site": "O1", "mean": -3.53, "tensor": [[-1.28, 0, 0], [0, -1.58, -0.21], [0, 0.21, -7.74]]}, {"site": "O2", "mean": -2.59, "tensor": [[-2.4, -0.82, 0.04], [-0.76, -3.72, -0.08], [0.09, 0.08, -1.64]]}, {"site": "O3", "mean": -3.27, "tensor": [[-4.16, -2.36, -1.98], [-2.06, -2.8, -1.26], [-1.68, -1.19, -2.85]]}, {"site": "O4", "mean": -3.13, "tensor": [[-3.78, -1.93, 1.53], [-1.93, -2.74, 1.02], [1.62, 1.2, -2.86]]}]}, "ground_state": {"method": "r²SCAN", "program": "dft", "energy_above_hull_meV_per_atom": 0, "magnetic_order": "antiferromagnetic"}, "notes_on_the_results": {"notes": ["Where the gap without exact exchange is narrow or closed, as it is here, HSE06's electronic permittivity can be far off.", "The remaining notes are on the crystal's structure and ground state.", "The crystal's relaxation began in space group Imma with 22 atoms in the primitive cell, and didn't keep that symmetry.", "Without a U, the gap in r²SCAN of a compound with moments on an open d shell can be several times too narrow.", "The ground state leaves out spin–orbit coupling, which is strong on Ru, and can change or remove the moments, and with them the order and any gap."]}, "run_times": {"this_property": ["HSE06 single point (44 atoms, 3×3×3 k-mesh, spin-polarised): 2.6 min on 16 vCPUs (AMD EPYC).", "HSE06 DFPT permittivity and Born charges with their ground state (44 atoms, 3×3×3 k-mesh, further k-points of its own for the field's response, spin-polarised): 27 min on 32 vCPUs (AMD EPYC).", "Together these used 15 vCPU-hours."]}}